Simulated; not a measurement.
{"formula": "La4RhTe2Se", "space_group": "P2/m", "property": "plasma frequency and Fermi velocity", "method": {"name": "r²SCAN+rVV10", "program": "The DFT code and BoltzTraP2 26.3.1", "known_error": "In our tests on 28 metals, its plasma frequencies missed the measured ones by 13% in the median and were mostly too high, most of all in the magnets Fe and FeSn, at 1.7 and 2.6 times the measured."}, "notes": ["BoltzTraP2 interpolated the bands from 1744 irreducible k-points. The sums over the Fermi surface are at 300 K, without spin–orbit coupling. The plasma frequency is Drude's, unscreened. All electrons are taken to have one mean free path λ, which isn't calculated. Correlations that make electrons heavier are left out."], "structure": {"cell": {"a": 7.735, "b": 4.297, "c": 7.877, "beta": 109.63}, "sites": [["La", "2m", 0.256, 0, 0.769], ["La", "2n", 0.2162, 0.5, 0.2071], ["Rh", "1a", 0, 0, 0], ["Te", "1f", 0, 0.5, 0.5], ["Te", "1g", 0.5, 0, 0.5], ["Se", "1e", 0.5, 0.5, 0]], "relaxed_in": "r²SCAN+rVV10", "starting_structure": "a calculated one from the Alexandria database"}, "values": {"plasma_frequency_eV": 2.23, "rms_fermi_velocity_1e5_m_per_s": 2.9, "resistivity_times_mean_free_path_1e-16_ohm_m2": 30.4, "lowest_plasma_frequency_eV": 1.63, "highest_plasma_frequency_eV": 2.69, "resistivity_times_mean_free_path_along_best_axis_1e-16_ohm_m2": 21.3, "resistivity_times_mean_free_path_along_worst_axis_1e-16_ohm_m2": 52.1}, "ground_state": {"method": "r²SCAN+rVV10", "program": "dft", "energy_above_hull_meV_per_atom": 33, "magnetic_order": "none"}, "notes_on_the_results": {"notes": ["The plasma frequency is 2.69 eV along b, 2.24 at 12° from [101] and 1.63 at 13° from [10−1], with a root mean square of 2.23. On their own k-mesh, these sums have 0.69 states per eV and atom at the Fermi level.", "The resistivity times λ is 21.3 × 10⁻¹⁶ Ω m² along b, 30.8 at 12° from [101] and 52.1 at 14° from [10−1], with a harmonic mean of 30.4."]}, "run_times": {"this_property": ["r²SCAN+rVV10 single point with band energies, 7 runs (8 atoms, 180 k-points): from 8 s (bands at 95 k-points) to 56 s (bands at 1,744 k-points) on 16 vCPUs (AMD EPYC), summing to 3.5 min.", "BoltzTraP2, band interpolation and Boltzmann transport, 4 runs (8 atoms, 4 bands): from 3 s (95 irreducible k-points) to 13 s (1,744 irreducible k-points) on 4 vCPUs (AMD EPYC), summing to 23 s.", "Together these used 57 vCPU-minutes."]}}